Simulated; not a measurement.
{"formula": "Y4Ni6Al23", "space_group": "C2/m", "property": "surface energy and work function", "of": {"face": "(2 0 -1)", "terminations": ["Al, with Al at 0.25 Å and Al at 0.34 Å beneath it as cut", "Al, with YNi at 0.30 Å beneath it as cut"]}, "method": {"name": "r²SCAN on a slab", "program": "dft", "known_error": "In our r²SCAN tests, work functions were 0.2 eV too low on average and up to 0.7 (37 faces of 16 crystals), and five elements' mean surface energies within 21% of measurement; compounds' are untested."}, "notes": ["The slab has no spin, so any moment that Ni would take up at the face is left out.", "The surface stress is rough: in our test on one face of a metal, it went from 0.8 to 1.9 N/m with the mesh and the thickness.", "The slab's two sides differ, so its energy and stress are their means, and any pair of numbers is in the order of the terminations.", "The slab is bare and stoichiometric. A learned potential (PET-OMat) chose its cut and starting positions, from which r²SCAN relaxed it, with its middle held. A reconstruction may have been missed, and no other thickness was tried."], "structure": {"cell": {"a": 15.768, "b": 4.051, "c": 18.181, "beta": 112.92}, "sites": [["Y", "4i", 0.2646, 0, 0.7181], ["Y", "4i", 0.4275, 0, 0.0936], ["Ni", "4i", 0.0074, 0, 0.6367], ["Ni", "4i", 0.2269, 0, 0.8988], ["Ni", "4i", 0.3109, 0, 0.4322], ["Al", "2a", 0, 0, 0], ["Al", "4i", 0.0807, 0, 0.1869], ["Al", "4i", 0.09, 0, 0.551], ["Al", "4i", 0.0907, 0, 0.7801], ["Al", "4i", 0.1448, 0, 0.3579], ["Al", "4i", 0.2017, 0, 0.0208], ["Al", "4i", 0.255, 0, 0.546], ["Al", "4i", 0.2753, 0, 0.1756], ["Al", "4i", 0.3769, 0, 0.9047], ["Al", "4i", 0.391, 0, 0.3376], ["Al", "4i", 0.4321, 0, 0.5599], ["Al", "4i", 0.4677, 0, 0.7179]], "relaxed_in": "r²SCAN", "starting_structure": "a calculated one from the Materials Project", "slab": {"atoms": 66, "thickness_A": 15.8, "surface_cell": {"a": 4.05, "b": 16.89, "gamma": 83.1}}}, "values": {"mean_surface_energy_J_per_m2": 1.62, "work_function_eV": [4.29, 3.85], "mean_tensile_surface_stress_averaged_over_directions_N_per_m": 1.4, "outer_atoms_move_out_from_slab_middle_A": [{"Al": 0.01}, {"Al": -0.04}]}, "ground_state": {"method": "r²SCAN", "program": "dft", "energy_above_hull_meV_per_atom": 4, "magnetic_order": "none"}, "notes_on_the_results": {"notes": ["The cut breaks 22.1 Al–Al (2.64 to 3.15 Å), 19.1 Y–Al (3.07 to 3.21 Å) and 7.4 Ni–Al (2.38 to 2.55 Å) bonds per nm², for the two new faces together.", "Another cut of this face gives 1.57 J/m², as the mean of its two sides."]}, "run_times": {"this_property": ["The learned potential PET-OMat, first guess at the structure, which DFT may not use (33 atoms): 9 s on 4 vCPUs (AMD EPYC).", "The learned potential PET-OMat, screening and relaxations of candidate slabs, 5 runs: from 10 s (at most 112 atoms) to 6.2 min (at most 112 atoms, 12 faces) on 16 vCPUs (AMD EPYC), summing to 12 min.", "r²SCAN relaxation in a fixed cell, 4 runs (cell with vacuum): from 36 s (33 atoms, 45 k-points, 5 steps) to 3.6 min (198 atoms, 6 k-points, 5 steps) on 16 vCPUs (AMD EPYC), summing to 8.9 min.", "r²SCAN single point, 7 runs: from 49 s (33 atoms, 98 k-points, cell with vacuum) to 3.3 min (198 atoms, 12 k-points, cell with vacuum) on 16 vCPUs (AMD EPYC), summing to 14 min.", "Together these used 9.3 vCPU-hours.", "These runs were for 4 cuts of its faces together."]}}